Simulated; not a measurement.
{"formula": "Sr2TiWO6", "space_group": "P-1", "property": "magnetic ground state among collinear orders", "method": {"name": "r²SCAN+U (U = 1.4 eV on Ti and 3 eV on W)", "program": "dft", "known_error": "On oxides and halides with a U in our tests, it told rightly whether a magnet has a net moment or is an antiferromagnet in 158 of 184, missed measured ordered moments by 0.3 μB on average, and gave an order to 10 of 11 that really have none. Its competing phases and elements may have used any of our builds. Put on one zero, their energies agreed within 0.13 meV per atom in nine of ten, but about one magnetic run in fifty ended in another state."}, "notes": ["The moments are spins alone, and a site's is that within a sphere whose radius is about 0.4 of its atom's shortest bond. That holds only a third to three quarters of a 4d or 5d ion's spin.", "The values with spin–orbit coupling rest on a further run, with no atom moved and the spins started along c. All the others leave it out.", "The gap in r²SCAN+U may be too narrow, but a U on Mo or W can also open a gap in a crystal that is really a metal.", "The magnetic orders were compared without spin–orbit coupling, which is strong on W, and can change which is lowest.", "With a U, an order of the d orbitals can distort a crystal far more than it really does."], "caution": "Some of these results are doubtful; see the notes after them.", "values": {"magnetic_order": "antiferromagnetic", "kind_of_order_is_decided_in_this_method": true, "net_moment_μB_per_formula_unit": 0.0, "site_moments_μB": {"W": [0.81, -0.81]}, "with_spin_orbit": {"sizes_of_spin_moments_μB": {"W": 0.79}}, "without_it_on_the_same_k_points": {"sizes_of_spin_moments_μB": {"W": 0.81}}, "list_of_orders": [{"order": "the ground state's order (spins opposed in all of the W–W pairs at 5.56 Å, half at 5.59 Å and all at 5.70 Å)", "energy_meV_per_magnetic_atom": -64}, {"order": "spins opposed in all of the W–W pairs at 5.56 Å, half at 5.59 Å and none at 5.70 Å", "energy_meV_per_magnetic_atom": -34}, {"order": "spins opposed in none of the W–W pairs at 5.56 Å, half at 5.59 Å and all at 5.70 Å", "energy_meV_per_magnetic_atom": -33}, {"order": "spins opposed in none of the W–W pairs at 5.56 Å, all at 5.59 Å and none at 5.70 Å", "energy_meV_per_magnetic_atom": -26}, {"order": "parallel spins", "energy_meV_per_magnetic_atom": 0}]}, "structure": {"cell": {"a": 5.547, "b": 5.547, "c": 5.594, "alpha": 60.62, "beta": 60.68, "gamma": 89.94}, "sites": [["Sr", "2i", 0.2504, 0.7488, 0.5001], ["Ti", "1a", 0, 0, 0], ["W", "1e", 0.5, 0.5, 0], ["O", "2i", 0.209, 0.2799, 0.0071], ["O", "2i", 0.2373, 0.252, 0.5132], ["O", "2i", 0.2902, 0.7937, 0.9867]], "relaxed_in": "r²SCAN+U (U = 1.4 eV on Ti and 3 eV on W)", "starting_structure": "a calculated one from the Alexandria database"}, "ground_state": {"method": "r²SCAN+U", "program": "dft", "energy_above_hull_meV_per_atom": 45}, "notes_on_the_results": {"notes": ["By their coarse meshes of k-points, the list's energies can be several meV off.", "The crystal's relaxation began in space group C2/m with 10 atoms in the primitive cell, and didn't keep that symmetry.", "The lowest calculated mixture of competing phases rests on the fitted energy of W, with which that metal's compounds are usually off by 0.1 eV for each of its atoms, and seldom by over 0.3. Alloys and other metal-rich compounds of W are left out in r²SCAN+U, and one of them might lower the mixture.", "Spins are parallel out to 5.55 Å, and opposed in all of the W–W pairs at 5.59 Å and in all at 5.63 Å. The spins form alternating (001) layers, 4.0 Å apart.", "This is the lowest state found from ten collinear starts. The list's distances and energies, per W, are from rougher runs with fewer k-points, on the structure relaxed from parallel spins. With the two compared states relaxed and with the full k-points, this state lies 74 meV per W below parallel spins. The list leaves out the state without moments, which lies at +720. In the list, the states at −34, −33 and 0 are metals.", "The electrons with a U may settle in several states, and this is the lowest that a search found in this cell. The orbitals with a U have less symmetry than the starting structure, and the atoms were free to follow."]}}